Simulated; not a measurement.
{"formula": "Sr2AlO4", "space_group": "I4/mmm", "property": "phonon-limited electrical resistivity", "method": {"name": "An attempt at harmonic phonons and their coupling to each spin's electrons by linear response in PBEsol, without spin–orbit coupling, and then at the Boltzmann equation with the spins held as they came out, whose result our own script scales to the converged plasma energies", "program": "dft"}, "notes": ["Magnons and disorder of the spins are left out. They add to the resistivity and mix the two spins' currents, the more so the nearer the ordering temperature is, which isn't calculated here.", "These numbers are for spins that are held in order, which can itself make directions differ. If the real crystal orders only below 300 K, or not at all, then at 300 K its current isn't polarised, and any disordered moments may scatter more than the phonons do.", "It's in PBEsol since we don't run r²SCAN's linear response on magnets.", "The remaining notes are on the crystal's structure and ground state.", "r²SCAN can give a metal moments that are too large, or that the real one lacks, and can choose the wrong order."], "caution": "Some of these results are doubtful; see the notes after them.", "structure": {"cell": {"a": 3.804, "c": 12.439}, "sites": [["Sr", "4e", 0, 0, 0.3574], ["Al", "2a", 0, 0, 0], ["O", "4c", 0, 0.5, 0], ["O", "4e", 0, 0, 0.1548]], "relaxed_in": "r²SCAN", "starting_structure": "a calculated one from the Alexandria database"}, "values": {"resistivity_300K_microohm_cm": null}, "ground_state": {"method": "r²SCAN", "program": "dft", "energy_above_hull_meV_per_atom": 60, "magnetic_order": "ferromagnetic"}, "notes_on_the_results": {"notes": ["No value is given. It is a semimetal or a poor metal, with a plasma energy of 1.39 eV and 0.40 states per eV per atom in PBEsol for both spins together, whose few or slow carriers depend too much on the functional and the mesh.", "The run's numbers follow all the same. They may be far off.", "The DFT code relaxed the crystal again in PBEsol, starting from the ground state's magnetic order, where its volume is 1.4% smaller. The moments within its atoms' spheres are 6% below the ground state's, and its net moment is 0.99 μB per formula unit, against the ground state's 1.00. Linear response gave its harmonic phonons and their coupling to each spin's electrons, on a mesh that stands for a supercell 11 Å wide.", "With the spins held as they came out, the Boltzmann equation gives a perfect crystal 197 μΩ cm from phonons at 300 K, as the inverse of its mean conductivity. It is 177 in the plane of a and b, and 254 along c. The mean free path, weighted by the current, is 4.30 nm.", "Carriers, in PBEsol: those of the majority spin have next to no states at the Fermi level. Those of the minority have a plasma energy of 1.39 eV and 0.40 states per eV per atom, with λ = 0.30 and λ_tr = 0.34. λ_tr counts each collision by how much it turns the current.", "By Ziman's formula, each spin's conductivity goes as its plasma energy squared over λ_tr. If only phonons scatter, and no collision flips a spin, the current's spin polarisation is then −100%.", "By Drude's formula, the resistivity is scaled from the plasma energies on the Fermi surface's mesh to the converged ones. On half as many points along each axis of that mesh, it differs by up to 37%. For a spin that carries much of the current, the density of states on the mesh for the Fermi surface is 11% below the converged one, so λ is probably about as much too low. The phonons' own mesh wasn't refined. The phonons were calculated directly at none of the wavevectors that would double the primitive cell, so an instability there could be missed.", "The remaining notes are on the crystal's structure and ground state.", "The crystal's carriers and moments are those of holes in its anions' p bands. A functional without exact exchange spreads such holes too far, and so can a hybrid on the same symmetric structure. A real crystal would probably trap them, on single anions or in bonds between two, and not be a magnetic metal."], "on_the_method": {"known_error": "It leaves out magnons and disorder of the spins, and in our tests it gave 0.24 to 0.79 times the measured resistivities of seven magnets that are ordered at 300 K, and Fe's current a polarisation of 21%, against 77% measured in a film (arXiv:2412.20531). Those runs had passed the checks that this one failed."}}, "run_times": {"this_property": ["PBEsol single point, 2 runs (7 atoms, spin-polarised): 4 s (100 k-points) and 15 s (972 k-points) on 4 vCPUs (Intel Xeon).", "PBEsol relaxation (7 atoms, 400 k-points, spin-polarised, 5 steps): 11 s on 4 vCPUs (Intel Xeon).", "PBEsol DFPT electron–phonon coupling with its ground state and Boltzmann resistivity (7 atoms, 9×9×9 k-mesh, 3×3×3 q-mesh, 22×22×22 fine k- and q-mesh, spin-polarised): 5.1 min on 60 vCPUs (AMD EPYC).", "Together these used 5.1 vCPU-hours."]}}